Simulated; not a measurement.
{"series": "Core levels of the products of the adsorption of Mo(CO)6 on the close-packed faces of bare metals", "what_changes": "the metal", "about": "These values are gathered from the members' own records, and the series may have further members that aren't given here. A pair of members is compared in the methods that have both. The methods disagree on it if two put it in opposite orders, each by more than any stated margin, and it's otherwise too close to tell if one is within that margin. Signs are counted likewise. A percentage is null where the mean size is within the margin. Agreement between methods doesn't show that they're right.", "quantities": [{"quantity": "Mo 3d5/2 binding energy from the Fermi level, in eV", "methods_and_checks": ["Plane-wave PAW DFT in VASP 6.6.1, as the difference of total energies with and without a core hole, corrected on a surface for the hole's periodic images. Each functional takes the same structure, which r²SCAN+rVV10 in our DFT code relaxed, mostly from a learned potential's proposal. Each element's binding energies are tied to one measured line, so the functionals' agreement on their size shows little, and it's their changes between members that test them. The runs have a frozen core, and on our test molecules r²SCAN's 2p shifts of Al, Si, P and S were on average 6 to 7% larger than all-electron PySCF's, by up to 0.6 eV, and some metals' were off by as large a share or more. A small shift whose initial- and final-state parts nearly cancel can be off by a larger one. A member with unlike atoms of an element gives the sort that its note names. Unless the quantity names an element, that atom can be of another element from one member to the next, as the one that binds comes first. Outside metals each face has its own zero, its vacuum level, so a change of binding energy between faces includes that of their potentials, and spectra wouldn't show it as it stands. Members can differ in their site and coverage, and their own records have the known errors."], "members": [{"member": "bare Al(111)", "note": "", "r²SCAN": 227.98, "RPBE": 227.99, "PBEsol": 227.95}, {"member": "bare Ti(0001)", "note": "", "r²SCAN": 227.83, "RPBE": 227.81, "PBEsol": 227.79}, {"member": "bare Co(0001)", "note": "", "r²SCAN": 227.84, "RPBE": 227.79, "PBEsol": 227.74}, {"member": "bare Ni(111)", "note": "", "r²SCAN": 227.7, "RPBE": 227.65, "PBEsol": 227.61}, {"member": "bare Rh(111)", "note": "", "r²SCAN": 227.49, "RPBE": 227.51, "PBEsol": 227.49}, {"member": "bare Pd(111)", "note": "", "r²SCAN": 227.65, "RPBE": 227.65, "PBEsol": 227.62}, {"member": "bare W(110)", "note": "", "r²SCAN": 227.7, "RPBE": 227.72, "PBEsol": 227.68}, {"member": "bare Ir(111)", "note": "", "r²SCAN": 227.52, "RPBE": 227.53, "PBEsol": 227.49}, {"member": "bare Pt(111)", "note": "", "r²SCAN": 227.72, "RPBE": 227.72, "PBEsol": 227.69}], "agreement": {"margin": 0.1, "all methods": {"on_each_member's_sign": {"agree": 9, "disagree": 0}, "on_each_pair's_order": {"agree": 24, "disagree": 0, "too_close_to_tell": 12}}, "RPBE against r²SCAN": {"on_each_member's_sign": {"agree": 9, "disagree": 0}, "on_each_pair's_order": {"agree": 24, "disagree": 0, "too_close_to_tell": 12}, "mean_difference": -0.00667, "mean_absolute_difference_as_percent_of_the_mean_size": 0.0, "mean_absolute_difference_in_changes_between_members_as_percent_of_their_mean_size": 17.0}, "PBEsol against r²SCAN": {"on_each_member's_sign": {"agree": 9, "disagree": 0}, "on_each_pair's_order": {"agree": 25, "disagree": 0, "too_close_to_tell": 11}, "mean_difference": -0.0411, "mean_absolute_difference_as_percent_of_the_mean_size": 0.0, "mean_absolute_difference_in_changes_between_members_as_percent_of_their_mean_size": 19.1}}}, {"quantity": "shift from free Mo(CO)6's Mo bonded to 6 C, in eV", "methods_and_checks": ["Plane-wave PAW DFT in VASP 6.6.1, as the difference of total energies with and without a core hole, corrected on a surface for the hole's periodic images. Each functional takes the same structure, which r²SCAN+rVV10 in our DFT code relaxed, mostly from a learned potential's proposal. Each element's binding energies are tied to one measured line, so the functionals' agreement on their size shows little, and it's their changes between members that test them. The runs have a frozen core, and on our test molecules r²SCAN's 2p shifts of Al, Si, P and S were on average 6 to 7% larger than all-electron PySCF's, by up to 0.6 eV, and some metals' were off by as large a share or more. A small shift whose initial- and final-state parts nearly cancel can be off by a larger one. A member with unlike atoms of an element gives the sort that its note names. Unless the quantity names an element, that atom can be of another element from one member to the next, as the one that binds comes first. Outside metals each face has its own zero, its vacuum level, so a change of binding energy between faces includes that of their potentials, and spectra wouldn't show it as it stands. Members can differ in their site and coverage, and their own records have the known errors."], "members": [{"member": "bare Al(111)", "note": "", "r²SCAN": -2.8, "RPBE": -2.76, "PBEsol": -2.75}, {"member": "bare Ti(0001)", "note": "", "r²SCAN": -2.46, "RPBE": -2.59, "PBEsol": -2.51}, {"member": "bare Co(0001)", "note": "", "r²SCAN": -1.99, "RPBE": -2.14, "PBEsol": -1.95}, {"member": "bare Ni(111)", "note": "", "r²SCAN": -2.21, "RPBE": -2.15, "PBEsol": -1.86}, {"member": "bare Rh(111)", "note": "", "r²SCAN": -2.23, "RPBE": -2.24, "PBEsol": -2.02}, {"member": "bare Pd(111)", "note": "", "r²SCAN": -1.92, "RPBE": -1.98, "PBEsol": -1.77}, {"member": "bare W(110)", "note": "", "r²SCAN": -2.23, "RPBE": -2.31, "PBEsol": -2.19}, {"member": "bare Ir(111)", "note": "", "r²SCAN": -1.76, "RPBE": -1.82, "PBEsol": -1.66}, {"member": "bare Pt(111)", "note": "", "r²SCAN": -1.34, "RPBE": -1.46, "PBEsol": -1.27}], "agreement": {"margin": 0.1, "all methods": {"on_each_member's_sign": {"agree": 9, "disagree": 0}, "on_each_pair's_order": {"agree": 29, "disagree": 0, "too_close_to_tell": 7}}, "RPBE against r²SCAN": {"on_each_member's_sign": {"agree": 9, "disagree": 0}, "on_each_pair's_order": {"agree": 30, "disagree": 0, "too_close_to_tell": 6}, "mean_difference": -0.0567, "mean_absolute_difference_as_percent_of_the_mean_size": 3.7, "mean_absolute_difference_in_changes_between_members_as_percent_of_their_mean_size": 18.1}, "PBEsol against r²SCAN": {"on_each_member's_sign": {"agree": 9, "disagree": 0}, "on_each_pair's_order": {"agree": 29, "disagree": 0, "too_close_to_tell": 7}, "mean_difference": 0.107, "mean_absolute_difference_as_percent_of_the_mean_size": 5.6, "mean_absolute_difference_in_changes_between_members_as_percent_of_their_mean_size": 27.0}}}, {"quantity": "O 1s binding energy from the Fermi level, in eV", "methods_and_checks": ["Plane-wave PAW DFT in VASP 6.6.1, as the difference of total energies with and without a core hole, corrected on a surface for the hole's periodic images. Each functional takes the same structure, which r²SCAN+rVV10 in our DFT code relaxed, mostly from a learned potential's proposal. Each element's binding energies are tied to one measured line, so the functionals' agreement on their size shows little, and it's their changes between members that test them. The runs have a frozen core, and on our test molecules r²SCAN's 2p shifts of Al, Si, P and S were on average 6 to 7% larger than all-electron PySCF's, by up to 0.6 eV, and some metals' were off by as large a share or more. A small shift whose initial- and final-state parts nearly cancel can be off by a larger one. A member with unlike atoms of an element gives the sort that its note names. Unless the quantity names an element, that atom can be of another element from one member to the next, as the one that binds comes first. Outside metals each face has its own zero, its vacuum level, so a change of binding energy between faces includes that of their potentials, and spectra wouldn't show it as it stands. Members can differ in their site and coverage, and their own records have the known errors."], "members": [{"member": "bare Al(111)", "note": "1s of O, bonded to 3 Al of the surface; its sort is unchecked against measurements", "r²SCAN": 530.88, "RPBE": 530.81, "PBEsol": 531.02}, {"member": "bare Ti(0001)", "note": "1s of O, bonded to 6 Ti of the surface; its sort is unchecked against measurements", "r²SCAN": 531.83, "RPBE": 531.82, "PBEsol": 532.06}, {"member": "bare Co(0001)", "note": "", "r²SCAN": 531.09, "RPBE": 531.01, "PBEsol": 531.13}, {"member": "bare Ni(111)", "note": "", "r²SCAN": 530.97, "RPBE": 530.93, "PBEsol": 531.04}, {"member": "bare Rh(111)", "note": "", "r²SCAN": 530.83, "RPBE": 530.85, "PBEsol": 530.98}, {"member": "bare Pd(111)", "note": "", "r²SCAN": 531.1, "RPBE": 531.1, "PBEsol": 531.23}, {"member": "bare W(110)", "note": "", "r²SCAN": 530.59, "RPBE": 530.66, "PBEsol": 530.81}, {"member": "bare Ir(111)", "note": "", "r²SCAN": 531.42, "RPBE": 531.39, "PBEsol": 531.47}, {"member": "bare Pt(111)", "note": "", "r²SCAN": 530.82, "RPBE": 530.83, "PBEsol": 530.97}], "agreement": {"margin": 0.1, "all methods": {"on_each_member's_sign": {"agree": 9, "disagree": 0}, "on_each_pair's_order": {"agree": 28, "disagree": 0, "too_close_to_tell": 8}}, "RPBE against r²SCAN": {"on_each_member's_sign": {"agree": 9, "disagree": 0}, "on_each_pair's_order": {"agree": 28, "disagree": 0, "too_close_to_tell": 8}, "mean_difference": -0.0144, "mean_absolute_difference_as_percent_of_the_mean_size": 0.0, "mean_absolute_difference_in_changes_between_members_as_percent_of_their_mean_size": 13.3}, "PBEsol against r²SCAN": {"on_each_member's_sign": {"agree": 9, "disagree": 0}, "on_each_pair's_order": {"agree": 28, "disagree": 0, "too_close_to_tell": 8}, "mean_difference": 0.131, "mean_absolute_difference_as_percent_of_the_mean_size": 0.0, "mean_absolute_difference_in_changes_between_members_as_percent_of_their_mean_size": 19.3}}}, {"quantity": "shift from free Mo(CO)6's O bonded to C, in eV", "methods_and_checks": ["Plane-wave PAW DFT in VASP 6.6.1, as the difference of total energies with and without a core hole, corrected on a surface for the hole's periodic images. Each functional takes the same structure, which r²SCAN+rVV10 in our DFT code relaxed, mostly from a learned potential's proposal. Each element's binding energies are tied to one measured line, so the functionals' agreement on their size shows little, and it's their changes between members that test them. The runs have a frozen core, and on our test molecules r²SCAN's 2p shifts of Al, Si, P and S were on average 6 to 7% larger than all-electron PySCF's, by up to 0.6 eV, and some metals' were off by as large a share or more. A small shift whose initial- and final-state parts nearly cancel can be off by a larger one. A member with unlike atoms of an element gives the sort that its note names. Unless the quantity names an element, that atom can be of another element from one member to the next, as the one that binds comes first. Outside metals each face has its own zero, its vacuum level, so a change of binding energy between faces includes that of their potentials, and spectra wouldn't show it as it stands. Members can differ in their site and coverage, and their own records have the known errors."], "members": [{"member": "bare Al(111)", "note": "", "r²SCAN": -4.84, "RPBE": -4.8, "PBEsol": -4.68}, {"member": "bare Ti(0001)", "note": "", "r²SCAN": -3.39, "RPBE": -3.44, "PBEsol": -3.24}, {"member": "bare Co(0001)", "note": "", "r²SCAN": -3.68, "RPBE": -3.78, "PBEsol": -3.56}, {"member": "bare Ni(111)", "note": "", "r²SCAN": -3.88, "RPBE": -3.73, "PBEsol": -3.43}, {"member": "bare Rh(111)", "note": "", "r²SCAN": -3.82, "RPBE": -3.75, "PBEsol": -3.52}, {"member": "bare Pd(111)", "note": "", "r²SCAN": -3.4, "RPBE": -3.39, "PBEsol": -3.17}, {"member": "bare W(110)", "note": "", "r²SCAN": -4.28, "RPBE": -4.23, "PBEsol": -4.07}, {"member": "bare Ir(111)", "note": "", "r²SCAN": -2.8, "RPBE": -2.82, "PBEsol": -2.68}, {"member": "bare Pt(111)", "note": "", "r²SCAN": -3.18, "RPBE": -3.21, "PBEsol": -2.99}], "agreement": {"margin": 0.1, "all methods": {"on_each_member's_sign": {"agree": 9, "disagree": 0}, "on_each_pair's_order": {"agree": 32, "disagree": 1, "too_close_to_tell": 3}}, "RPBE against r²SCAN": {"on_each_member's_sign": {"agree": 9, "disagree": 0}, "on_each_pair's_order": {"agree": 32, "disagree": 0, "too_close_to_tell": 4}, "mean_difference": 0.0133, "mean_absolute_difference_as_percent_of_the_mean_size": 1.6, "mean_absolute_difference_in_changes_between_members_as_percent_of_their_mean_size": 12.3}, "PBEsol against r²SCAN": {"on_each_member's_sign": {"agree": 9, "disagree": 0}, "on_each_pair's_order": {"agree": 32, "disagree": 1, "too_close_to_tell": 3}, "mean_difference": 0.214, "mean_absolute_difference_as_percent_of_the_mean_size": 5.8, "mean_absolute_difference_in_changes_between_members_as_percent_of_their_mean_size": 16.1}}}, {"quantity": "C 1s binding energy from the Fermi level, in eV", "methods_and_checks": ["Plane-wave PAW DFT in VASP 6.6.1, as the difference of total energies with and without a core hole, corrected on a surface for the hole's periodic images. Each functional takes the same structure, which r²SCAN+rVV10 in our DFT code relaxed, mostly from a learned potential's proposal. Each element's binding energies are tied to one measured line, so the functionals' agreement on their size shows little, and it's their changes between members that test them. The runs have a frozen core, and on our test molecules r²SCAN's 2p shifts of Al, Si, P and S were on average 6 to 7% larger than all-electron PySCF's, by up to 0.6 eV, and some metals' were off by as large a share or more. A small shift whose initial- and final-state parts nearly cancel can be off by a larger one. A member with unlike atoms of an element gives the sort that its note names. Unless the quantity names an element, that atom can be of another element from one member to the next, as the one that binds comes first. Outside metals each face has its own zero, its vacuum level, so a change of binding energy between faces includes that of their potentials, and spectra wouldn't show it as it stands. Members can differ in their site and coverage, and their own records have the known errors."], "members": [{"member": "bare Al(111)", "note": "", "r²SCAN": 281.37, "RPBE": 281.57, "PBEsol": 281.84}, {"member": "bare Ti(0001)", "note": "1s of C, bonded to 6 Ti of the surface; its sort is unchecked against measurements", "r²SCAN": 281.8, "RPBE": 282.03, "PBEsol": 282.24}, {"member": "bare Co(0001)", "note": "1s of C in CO, bonded to O, and to 3 Co of the surface; its sort is unchecked against measurements", "r²SCAN": 285.22, "RPBE": 285.12, "PBEsol": 285.32}, {"member": "bare Ni(111)", "note": "", "r²SCAN": 285.22, "RPBE": 285.18, "PBEsol": 285.39}, {"member": "bare Rh(111)", "note": "", "r²SCAN": 285.28, "RPBE": 285.26, "PBEsol": 285.46}, {"member": "bare Pd(111)", "note": "", "r²SCAN": 285.58, "RPBE": 285.56, "PBEsol": 285.75}, {"member": "bare W(110)", "note": "", "r²SCAN": 284.37, "RPBE": 284.44, "PBEsol": 284.66}, {"member": "bare Ir(111)", "note": "1s of C in CO, bonded to O, and to Ir of the surface; its sort is unchecked against measurements", "r²SCAN": 286.11, "RPBE": 285.93, "PBEsol": 286.13}, {"member": "bare Pt(111)", "note": "", "r²SCAN": 285.77, "RPBE": 285.73, "PBEsol": 285.91}], "agreement": {"margin": 0.1, "all methods": {"on_each_member's_sign": {"agree": 9, "disagree": 0}, "on_each_pair's_order": {"agree": 33, "disagree": 0, "too_close_to_tell": 3}}, "RPBE against r²SCAN": {"on_each_member's_sign": {"agree": 9, "disagree": 0}, "on_each_pair's_order": {"agree": 33, "disagree": 0, "too_close_to_tell": 3}, "mean_difference": 0.0111, "mean_absolute_difference_as_percent_of_the_mean_size": 0.0, "mean_absolute_difference_in_changes_between_members_as_percent_of_their_mean_size": 8.3}, "PBEsol against r²SCAN": {"on_each_member's_sign": {"agree": 9, "disagree": 0}, "on_each_pair's_order": {"agree": 33, "disagree": 0, "too_close_to_tell": 3}, "mean_difference": 0.22, "mean_absolute_difference_as_percent_of_the_mean_size": 0.1, "mean_absolute_difference_in_changes_between_members_as_percent_of_their_mean_size": 9.4}}}, {"quantity": "shift from free Mo(CO)6's C bonded to O and Mo, in eV", "methods_and_checks": ["Plane-wave PAW DFT in VASP 6.6.1, as the difference of total energies with and without a core hole, corrected on a surface for the hole's periodic images. Each functional takes the same structure, which r²SCAN+rVV10 in our DFT code relaxed, mostly from a learned potential's proposal. Each element's binding energies are tied to one measured line, so the functionals' agreement on their size shows little, and it's their changes between members that test them. The runs have a frozen core, and on our test molecules r²SCAN's 2p shifts of Al, Si, P and S were on average 6 to 7% larger than all-electron PySCF's, by up to 0.6 eV, and some metals' were off by as large a share or more. A small shift whose initial- and final-state parts nearly cancel can be off by a larger one. A member with unlike atoms of an element gives the sort that its note names. Unless the quantity names an element, that atom can be of another element from one member to the next, as the one that binds comes first. Outside metals each face has its own zero, its vacuum level, so a change of binding energy between faces includes that of their potentials, and spectra wouldn't show it as it stands. Members can differ in their site and coverage, and their own records have the known errors."], "members": [{"member": "bare Al(111)", "note": "", "r²SCAN": -7.96, "RPBE": -7.52, "PBEsol": -7.46}, {"member": "bare Ti(0001)", "note": "", "r²SCAN": -7.04, "RPBE": -6.72, "PBEsol": -6.66}, {"member": "bare Co(0001)", "note": "", "r²SCAN": -3.16, "RPBE": -3.16, "PBEsol": -2.98}, {"member": "bare Ni(111)", "note": "", "r²SCAN": -3.24, "RPBE": -2.97, "PBEsol": -2.69}, {"member": "bare Rh(111)", "note": "", "r²SCAN": -2.98, "RPBE": -2.82, "PBEsol": -2.65}, {"member": "bare Pd(111)", "note": "", "r²SCAN": -2.54, "RPBE": -2.43, "PBEsol": -2.26}, {"member": "bare W(110)", "note": "", "r²SCAN": -4.12, "RPBE": -3.93, "PBEsol": -3.82}, {"member": "bare Ir(111)", "note": "", "r²SCAN": -1.72, "RPBE": -1.78, "PBEsol": -1.63}, {"member": "bare Pt(111)", "note": "", "r²SCAN": -1.85, "RPBE": -1.8, "PBEsol": -1.65}], "agreement": {"margin": 0.1, "all methods": {"on_each_member's_sign": {"agree": 9, "disagree": 0}, "on_each_pair's_order": {"agree": 33, "disagree": 0, "too_close_to_tell": 3}}, "RPBE against r²SCAN": {"on_each_member's_sign": {"agree": 9, "disagree": 0}, "on_each_pair's_order": {"agree": 34, "disagree": 0, "too_close_to_tell": 2}, "mean_difference": 0.164, "mean_absolute_difference_as_percent_of_the_mean_size": 4.6, "mean_absolute_difference_in_changes_between_members_as_percent_of_their_mean_size": 7.9}, "PBEsol against r²SCAN": {"on_each_member's_sign": {"agree": 9, "disagree": 0}, "on_each_pair's_order": {"agree": 33, "disagree": 0, "too_close_to_tell": 3}, "mean_difference": 0.312, "mean_absolute_difference_as_percent_of_the_mean_size": 8.1, "mean_absolute_difference_in_changes_between_members_as_percent_of_their_mean_size": 7.3}}}, {"quantity": "shift from the substrate's own line, of a surface atom that the species has changed, in eV", "methods_and_checks": ["Plane-wave PAW DFT in VASP 6.6.1, as the difference of total energies with and without a core hole, corrected on a surface for the hole's periodic images. Each functional takes the same structure, which r²SCAN+rVV10 in our DFT code relaxed, mostly from a learned potential's proposal. Each element's binding energies are tied to one measured line, so the functionals' agreement on their size shows little, and it's their changes between members that test them. The runs have a frozen core, and on our test molecules r²SCAN's 2p shifts of Al, Si, P and S were on average 6 to 7% larger than all-electron PySCF's, by up to 0.6 eV, and some metals' were off by as large a share or more. A small shift whose initial- and final-state parts nearly cancel can be off by a larger one. A member with unlike atoms of an element gives the sort that its note names. Unless the quantity names an element, that atom can be of another element from one member to the next, as the one that binds comes first. Outside metals each face has its own zero, its vacuum level, so a change of binding energy between faces includes that of their potentials, and spectra wouldn't show it as it stands. Members can differ in their site and coverage, and their own records have the known errors."], "members": [{"member": "bare Al(111)", "note": "2p3/2 of surface Al bonded to 9 Al, and to O of the species; its sort is unchecked against measurements", "r²SCAN": 0.43, "RPBE": 0.43, "PBEsol": 0.43}, {"member": "bare Ti(0001)", "note": "2p3/2 of surface Ti bonded to 9 Ti, and to 2 C and 2 O of the species; its sort is unchecked against measurements", "r²SCAN": 0.34, "RPBE": 0.35, "PBEsol": 0.34}, {"member": "bare Co(0001)", "note": "2p3/2 of surface Co bonded to 9 Co, and to C of the species; its own record has a doubt; its sort is unchecked against measurements", "r²SCAN": -0.09, "RPBE": -0.15, "PBEsol": -0.17}, {"member": "bare Ni(111)", "note": "2p3/2 of surface Ni bonded to 9 Ni, and to C of the species; its own record has a doubt; its sort is unchecked against measurements", "r²SCAN": 0.07, "RPBE": 0.08, "PBEsol": 0.07}, {"member": "bare Rh(111)", "note": "3d5/2 of surface Rh bonded to 9 Rh, and to C of the species; its sort is unchecked against measurements", "r²SCAN": -0.33, "RPBE": -0.33, "PBEsol": -0.34}, {"member": "bare Pd(111)", "note": "3d5/2 of surface Pd bonded to 9 Pd, and to C of the species; its sort is unchecked against measurements", "r²SCAN": 0.54, "RPBE": 0.49, "PBEsol": 0.46}, {"member": "bare W(110)", "note": "4f7/2 of surface W bonded to 10 W, and to C and Mo of the species; its sort is unchecked against measurements", "r²SCAN": -0.26, "RPBE": -0.24, "PBEsol": -0.24}, {"member": "bare Ir(111)", "note": "4f7/2 of surface Ir bonded to 9 Ir, and to C of the species; its sort is unchecked against measurements", "r²SCAN": 0.23, "RPBE": 0.18, "PBEsol": 0.16}, {"member": "bare Pt(111)", "note": "4f7/2 of surface Pt bonded to 9 Pt, and to C of the species; the mean of 4 at 0.20 and 1 at 1.27 in r²SCAN; its sort is unchecked against measurements", "r²SCAN": 0.42, "RPBE": 0.35, "PBEsol": 0.32}], "agreement": {"margin": 0.1, "all methods": {"on_each_member's_sign": {"agree": 7, "disagree": 0, "too_close_to_tell": 2}, "on_each_pair's_order": {"agree": 29, "disagree": 0, "too_close_to_tell": 7}}, "RPBE against r²SCAN": {"on_each_member's_sign": {"agree": 7, "disagree": 0, "too_close_to_tell": 2}, "on_each_pair's_order": {"agree": 29, "disagree": 0, "too_close_to_tell": 7}, "mean_difference": -0.0211, "mean_absolute_difference_as_percent_of_the_mean_size": 10.0, "mean_absolute_difference_in_changes_between_members_as_percent_of_their_mean_size": 10.8}, "PBEsol against r²SCAN": {"on_each_member's_sign": {"agree": 7, "disagree": 0, "too_close_to_tell": 2}, "on_each_pair's_order": {"agree": 29, "disagree": 0, "too_close_to_tell": 7}, "mean_difference": -0.0356, "mean_absolute_difference_as_percent_of_the_mean_size": 13.3, "mean_absolute_difference_in_changes_between_members_as_percent_of_their_mean_size": 13.9}}}]}